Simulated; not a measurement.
{"formula": "Se2O2F2", "space_group": "C2", "property": "dielectric response", "method": {"name": "r²SCAN perturbation theory for the field, and r²SCAN+rVV10 finite displacements for the vibrations, at 0 K", "program": "dft", "known_error": "In our tests against measurements, in r²SCAN, electronic permittivities of main-group and closed-shell compounds were typically 4% too high (65 crystals), and static ones under 20 were 4% off (85, mostly measured at room temperature)."}, "notes": ["The indices and the reflectance, at normal incidence, hold well below the gap and above the vibrations, and the polarisability is by Clausius and Mossotti's relation. A single permittivity is a mean over directions, and the single index and the reflectance follow from the mean electronic permittivity. The principal indices are listed lowest first, and the birefringence is their spread.", "Tensors have x along a and y in the plane of a and b, and a Born tensor is that of the atom at its site's listed position, with a row for each direction of the field.", "The listed frequencies are harmonic, at Γ and transverse, with each degenerate set given once. Stability away from Γ wasn't calculated.", "The static permittivity is for a cell that keeps its shape, so it leaves out any part from a piezoelectric strain.", "The remaining notes are on the crystal's structure and ground state.", "The gap in r²SCAN+rVV10 is typically 20 to 30% too narrow, by our tests."], "structure": {"cell": {"a": 7.662, "b": 4.371, "c": 6.544, "beta": 121.02}, "sites": [["Se", "4c", 0.1921, 0, 0.1719], ["O", "4c", 0.2331, 0.3478, 0.1058], ["F", "4c", 0.1096, 0.1377, 0.3673]], "relaxed_in": "r²SCAN+rVV10", "starting_structure": "a calculated one from the Alexandria database"}, "values": {"static_permittivity": 8.95, "electronic_permittivity": 4.05, "ionic_permittivity": 4.9, "refractive_index": 2.01, "principal_refractive_indices": [1.838, 1.893, 2.28], "birefringence": 0.442, "reflectance_below_the_gap": 0.113, "electronic_polarisability_Å3_per_formula_unit": 11.3, "static_permittivity_tensor": [[10.3, 0, -1.72], [0, 11.1, 0], [-1.72, 0, 5.41]], "electronic_permittivity_tensor": [[5.16, 0, 0.27], [0, 3.58, 0], [0.27, 0, 3.42]], "born_charges_e": [{"site": "Se", "mean": 2.76, "tensor": [[3.27, 0.78, -2.08], [-0.61, 3.07, 0.83], [-1.12, 0.6, 1.95]]}, {"site": "O", "mean": -1.6, "tensor": [[-1.96, -2.12, 1.42], [-0.79, -2.31, 0.7], [0.18, -0.1, -0.55]]}, {"site": "F", "mean": -1.16, "tensor": [[-1.31, 0.43, 0.66], [0.24, -0.76, -0.21], [0.94, -0.55, -1.4]]}], "infrared_active_frequencies_cm-1": [79, 122, 124, 162, 167, 198, 214, 250, 286, 388, 399, 509, 560, 793, 815], "permittivity_that_each_adds": [1.09, 0.56, 1.02, 0.04, 0.09, 0.32, 0.0, 0.0, 0.06, 0.02, 0.6, 0.56, 0.06, 0.24, 0.24], "other_optical_frequencies_cm-1": [], "highest_polar_longitudinal_frequency_cm-1": 883}, "ground_state": {"method": "r²SCAN+rVV10", "program": "dft", "energy_above_hull_meV_per_atom": 122, "magnetic_order": "none"}, "notes_on_the_results": {"notes": ["Light that passes straight through the layers has indices of 1.893 and 2.267, which differ by 0.374.", "For a field straight across the layers the static permittivity is 5.41. Of the 4.90 that the ions add to the mean permittivity, 1.09 comes from the vibration at 79 cm⁻¹ (kinetic energy 60% F and 33% O), 1.02 from that at 124 cm⁻¹ (71% Se and 23% F) and 0.60 from that at 399 cm⁻¹ (75% O, 14% Se and 12% F). The polar vibrations' mean frequency, weighted by what each adds and taken over inverse squares, is 128 cm⁻¹.", "The lowest optical vibration's kinetic energy is 60% F and 33% O, and the highest one's 83% O and 15% Se."]}, "run_times": {"this_property": ["r²SCAN+rVV10 finite-difference Γ-point phonons with their ground state (6 atoms, 144 k-points): 58 s on 16 vCPUs (Intel Xeon).", "r²SCAN DFPT permittivity and Born charges with their ground state (6 atoms, 144 k-points, further k-points of its own for the field's response): 26 s on 16 vCPUs (Intel Xeon).", "Together these used 22 vCPU-minutes."]}}